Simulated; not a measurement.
{"formula": "MgNi3Sn3", "space_group": "R-3", "property": "electric field gradients and quadrupole couplings", "method": {"name": "r²SCAN", "program": "our DFT code", "known_error": "In our tests on 74 crystals, 83 quadrupole couplings of various elements lay typically 10% from the measured ones, and within 25% four times in five, though small ones can be far off."}, "notes": ["The gradients are for atoms at rest. Vzz is the tensor's principal value of largest size. A coupling is the size of eQVzz/h, for the isotope's tabulated quadrupole moment Q (Stone, IAEA, INDC(NDS)-0833, 2021).", "Spin–orbit coupling is left out, which can move the gradients at and beside Sn. In our tests it moved some heavy elements' by next to nothing, and Bi's in Bi₂Se₃ by over half.", "The gradient at Ni is less sure than the known error says. In our repeats of gradients over 0.3 × 10²¹ V/m² that passed our other checks, our DFT code's and VASP's sizes differed by over a quarter at 17 of 48 sites of Ni and 12 of 44 of Ir, against 4% of all others."], "caution": "Some of these results are doubtful; see the notes after them.", "structure": {"cell": {"a": 7.562, "c": 15.206}, "sites": [["Mg", "6c", 0, 0, 0.1685], ["Ni", "18f", 0.0024, 0.3465, 0.445], ["Sn", "18f", 0.0068, 0.3152, 0.609]], "relaxed_in": "r²SCAN", "starting_structure": "a calculated one from the Alexandria database"}, "values": {"sites": {"Mg": {"Vzz_1e21_V_per_m2": 2.64, "asymmetry": 0.0, "Vzz_axis": "along c", "isotope": "25Mg", "quadrupole_coupling_size_MHz": 12.7, "highest_NQR_line_MHz": 3.81}, "Ni": {"Vzz_1e21_V_per_m2": 2.45, "asymmetry": 0.66, "isotope": "61Ni", "quadrupole_coupling_size_MHz": 9.58, "highest_NQR_line_MHz": 5.13}, "Sn": {"Vzz_1e21_V_per_m2": -13.6, "asymmetry": 0.68}}}, "ground_state": {"method": "r²SCAN", "program": "our DFT code", "energy_above_hull_meV_per_atom": 78, "magnetic_order": "none"}, "notes_on_the_results": {"notes": ["At Ni and Sn, a coarser mesh of k-points may change the gradient by up to a quarter, or by 0.04 × 10²¹ V/m² where it is small."]}, "run_times": {"this_property": ["Our DFT code, r²SCAN single point with electric field gradients, 2 runs (14 atoms): 11 s (400 k-points) and 16 s (10×10×10 k-mesh) on 16 vCPUs."]}}